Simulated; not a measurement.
{"material": "amorphous SrTiO₃", "defect": "F in place of O", "method": "These results are calculated by density functional theory, in the hybrid HSE06 unless a key names another functional. The film is modelled by 6 periodic cells, with no surface, which were chosen from 8 for a low energy and a wide gap. First the learned potential PET-MAD-S 1.6 quenched them from the melt at about 60 K/ps, with springs to keep hot anions from pairing. r²SCAN then aged each by keeping whichever of over 100 local disturbances lowered it, and r²SCAN+rVV10 relaxed it to zero stress. Plain r²SCAN then relaxed its atoms once more. Each site is a random O atom of a cell. The film only relaxes about the defect, and isn't melted or annealed with it, so an impurity that was there during growth may be bonded otherwise. Our plane-wave PAW DFT code relaxed each charge at fixed volume and spin, first in r²SCAN (500 eV) from distorted starts and from the neighbouring charges' structures, and then in HSE06 (450 eV) from the best of those, at Γ. Spin–orbit coupling and zero-point motion are left out. Charged cells have Kumagai and Oba's correction, and vertical levels that of Gake et al., both in our own code, with the film's dielectric constants from perturbation theory in r²SCAN, at Γ in one to three of its cells.", "known_error": "In our tests, mostly on vacancies, H and main-group guests in oxides and nitrides, a site's thermodynamic level in HSE06 moved by 0.05 eV in VASP at the same structures (root mean square), by 0.2 in a cell four times as large, and by 0.2 with 60% more starts, which moved a mean of six sites by 0.1. Most hardly moved, and a few by 1 eV or more. Those starts moved HSE06's vertical levels by 0.4 eV, and formation energies in both HSE06 and r²SCAN by 0.2, apart from two sites in Si₃N₄. Where we compared them, HSE06's gaps of such cells lay from about 1.5 eV under measured ones (SiO₂ and AlN) to about 1 over (Nb₂O₅), so whether a level near an edge is in a real film's gap isn't settled.", "check_against_measurements": "In HSE06, eleven vertical levels in amorphous oxides were 0.9 eV from measured absorption, photoemission and detrapping energies (root mean square), which misses our bar of 0.6, though an absorption also has the attraction that these leave out. The error in a change was 1.2 eV, against 2.1 for predicting none. HSE06's thermodynamic levels in two silicate glasses failed against redox potentials in melts: under 80% of pairs were in order, and changes were worse than predicting none. A melt compensates each charge and these cells don't, and the errors follow the defect's charge, by about 1 eV for each unit.", "definitions": "A level is the Fermi level at which two relaxed charges are equal in energy, whatever barrier lies between them. A vertical level keeps the atoms of its first charge, and has no attraction between electron and hole. Each method's edges are its own highest filled and lowest empty levels of the same cell with nothing added. They can be tail states, and they and the film's own traps can lie on the miscoordinated atoms that a fast quench leaves. U is the level at which a charge gains an electron less that at which it loses one. It is given only at sites where every carrier is on or beside the defect, so its mean needn't be the difference of the mean levels. A carrier counts as spread if under about half of it lies in a sphere of 15 atoms' volume. So small a cell can't hold a shallow, hydrogen-like state. A state with no unpaired electron is spin-restricted. Each method has its own state of each charge, which is the lowest that it found, except that one with a spread carrier has to be 0.7 eV lower to count, and one with a carrier trapped elsewhere 0.5 eV. Charges that weren't tried can be lower, as the film itself can trap further carriers. A bond is any contact within 0.45 Å of the covalent radii's sum that no third atom bridges at over 80°. Formation energies have the Fermi level at the method's own valence edge, and exchange atoms with F₂ molecules and O₂ molecules. They leave out what the glass itself gained, where undoing the defect shows a gain. An atom's spin or share is that in its Voronoi cell.", "charges_tried": ["+1", "0", "−1"], "site": "2 of 6", "place_angstrom": [1.41, 1.75, 7.36], "bonds_of_the_O_that_was_there_in_r2scan": "Ti at 1.80, Sr at 2.45, Sr at 2.46, Sr at 2.46 Å", "the_host_cells_atoms_by_number_of_bonds_in_r2scan": {"O": {"3": 7, "4": 38, "5": 17, "6": 1}, "Sr": {"6": 3, "7": 11, "8": 7}, "Ti": {"5": 13, "6": 8}}, "structure_before_relaxing_made_from_the_r2scan_host": {"lattice_angstrom": [[11.534, 0.091, -0.098], [0.096, 11.229, 0.126], [-0.103, 0.135, 11.488]], "positions_angstrom": {"O1": [8.38, 7.95, 10.13], "O2": [4.61, 2.37, 6.83], "O3": [7.2, 2.28, 3.67], "O4": [6.76, 10.89, 2.74], "O5": [7.69, 5.24, 9.97], "O6": [11.36, -0.36, 6.58], "O7": [10.7, 9.31, 10.95], "O8": [5.67, 4.85, 3.62], "O9": [4.94, 5.02, 6.46], "O10": [11.54, 4.86, 2.62], "O11": [4.14, 9.87, 1.78], "O12": [8.51, 5.2, 7.33], "O13": [3.15, 4.48, 2.19], "O14": [4.56, 5.57, 9.33], "O15": [10.23, 6.51, 8.68], "O16": [5.02, 7.64, 6.05], "O17": [3.76, 7.0, 0.78], "O18": [5.46, 4.65, 0.82], "O19": [0.33, 8.1, 3.6], "O20": [6.53, 7.17, 8.21], "O21": [9.81, 6.85, 0.97], "O22": [11.4, 7.83, 6.53], "O23": [1.62, 9.09, 1.48], "O24": [8.96, 10.91, 8.82], "O25": [3.19, 9.41, 5.49], "O26": [11.47, 4.99, 6.57], "O27": [7.62, 8.98, 4.73], "O28": [4.01, 6.8, 3.72], "O29": [1.6, 4.91, 4.54], "O30": [1.08, 2.58, 1.64], "O31": [8.16, 2.4, 9.45], "O32": [10.43, 3.26, 4.6], "O33": [7.47, 1.26, 6.22], "O34": [4.3, 1.91, 1.58], "O35": [8.81, 4.68, 2.22], "O36": [8.95, 0.12, 3.73], "O37": [-1.6, 1.86, 7.68], "O38": [2.69, 11.01, 11.24], "O39": [9.75, 9.31, 2.16], "O40": [7.08, 6.46, 5.16], "O41": [8.62, 1.1, 1.15], "O42": [3.93, 11.09, 7.53], "O43": [9.85, 6.05, 4.87], "O44": [2.6, 3.55, 10.88], "O45": [1.91, 8.58, 10.61], "O46": [6.22, 7.1, 2.01], "O47": [0.29, 2.51, 9.98], "O48": [0.62, 5.16, 0.01], "O49": [7.99, 9.84, 0.37], "O50": [10.23, 3.5, 0.21], "O51": [2.38, 2.31, 4.07], "O52": [5.19, 2.52, 10.67], "O53": [3.86, 8.23, 8.31], "O54": [6.14, 9.72, 6.91], "O55": [5.38, 0.42, 4.87], "O56": [0.51, 10.89, 3.69], "O57": [8.76, 8.02, 7.04], "O58": [0.46, 11.06, 9.52], "O59": [2.68, 6.05, 7.46], "O60": [5.0, 9.24, 10.86], "O61": [0.21, 11.08, 0.99], "O62": [6.3, 0.81, 8.45], "Sr63": [5.18, 9.21, 3.76], "Sr64": [6.05, 3.64, 8.62], "Sr65": [1.92, 0.25, 5.49], "Sr66": [8.41, 7.09, 3.1], "Sr67": [1.54, 6.69, 1.9], "Sr68": [2.83, 1.34, 9.32], "Sr69": [2.33, 0.44, 1.95], "Sr70": [2.2, 6.3, 9.93], "Sr71": [10.47, 1.81, 2.69], "Sr72": [7.65, 3.33, 0.41], "Sr73": [10.14, 9.52, 5.13], "Sr74": [10.64, 9.05, 8.55], "Sr75": [5.95, 6.85, 10.92], "Sr76": [9.91, 0.92, 10.69], "Sr77": [8.11, 4.1, 5.07], "Sr78": [2.45, 3.83, 6.55], "Sr79": [1.92, 7.34, 5.42], "Sr80": [4.8, 2.63, 3.85], "Sr81": [10.02, 4.0, 8.96], "Sr82": [5.58, 0.08, 0.41], "Sr83": [6.84, 9.65, 9.26], "Ti84": [10.31, 6.44, 6.81], "Ti85": [1.03, 10.15, 11.15], "Ti86": [4.27, 9.33, 6.96], "Ti87": [4.43, 6.47, 7.77], "Ti88": [-0.35, 4.73, 4.76], "Ti89": [0.15, 9.56, 2.52], "Ti90": [4.87, 5.97, 2.19], "Ti91": [7.12, 8.12, 6.22], "Ti92": [3.61, 8.89, 0.33], "Ti93": [4.18, 3.4, 11.87], "Ti94": [9.34, 8.48, 0.13], "Ti95": [5.41, 0.78, 6.79], "Ti96": [8.18, 6.44, 8.71], "Ti97": [11.46, 0.96, 7.76], "Ti98": [0.76, 3.48, 11.42], "Ti99": [7.25, 0.69, 4.36], "Ti100": [10.25, 5.04, 1.25], "Ti101": [8.2, 1.19, 8.06], "Ti102": [8.43, 10.74, 2.06], "Ti103": [5.31, 6.03, 5.0], "Ti104": [1.8, 3.7, 3.04], "F105": [1.41, 1.75, 7.36]}}, "gap_in_hse06_ev": 5.0, "gap_in_r2scan_ev": 3.65, "levels": [{"charges": "+1/0", "above_valence_edge_in_hse06_ev": 3.84, "below_conduction_edge_in_hse06_ev": 1.16, "above_valence_edge_in_r2scan_ev": 3.2, "notes_on_hse06": ["Here the spin changes on the atoms beside the F, and hardly on the F itself."]}, {"charges": "0/−1", "above_valence_edge_in_hse06_ev": 4.23, "below_conduction_edge_in_hse06_ev": 0.77, "above_valence_edge_in_r2scan_ev": 3.58, "notes_on_hse06": ["Here a carrier lies mainly on the film's atoms beyond the defect's first neighbours at charge −1, in a trap that the film has anyway or that the defect made."]}], "vertical_levels": [{"from_charge": "0", "to_charge": "+1", "above_valence_edge_in_hse06_ev": 2.42, "below_conduction_edge_in_hse06_ev": 2.59}], "states_in_hse06": [{"charge": "+1", "unpaired_electrons": 0, "lowest_of_the_charges_tried_at_fermi_levels": "below 3.84 eV", "formation_energy_in_hse06_ev": -3.54, "formation_energy_in_r2scan_ev": -2.74, "correction_included_in_hse06_ev": 0.12, "bonds_of_the_added_F": "Ti at 2.09, Sr at 2.46, Sr at 2.47, Sr at 2.61 Å", "unpaired_electrons_tried_in_either_method": [0], "starts": {"HSE06": 1, "r²SCAN": 8}, "largest_force_ev_per_angstrom": 0.029, "relaxed_positions_of_atoms_that_moved_over_0.15_angstrom": {"O2": [4.53, 2.35, 7.13], "O24": [9.4, 11.11, 8.6], "O33": [7.42, 1.51, 6.22], "O37": [-1.58, 1.96, 7.47], "O55": [5.37, 0.53, 4.96], "O62": [6.47, 0.68, 8.42], "Sr68": [2.65, 1.29, 9.33], "Sr73": [10.07, 9.39, 5.09], "Sr74": [10.69, 8.87, 8.62], "Sr77": [8.14, 4.02, 5.19], "Ti97": [11.07, 0.68, 7.77], "F105": [1.24, 1.69, 7.35]}}, {"charge": "0", "unpaired_electrons": 1, "carriers": "on or beside the defect", "lowest_of_the_charges_tried_at_fermi_levels": "above 3.84 eV and below 4.23 eV", "formation_energy_in_hse06_ev": 0.29, "formation_energy_in_r2scan_ev": 0.46, "bonds_of_the_added_F": "Ti at 2.16, Sr at 2.46, Sr at 2.46, Sr at 2.51 Å", "atoms_with_most_spin": [{"atom": "Ti97", "spin": 0.85, "from_the_added_atom_angstrom": 2.2, "bonds": "O at 1.77, O at 1.93, O at 2.07, F at 2.16, O at 2.20 Å"}], "unpaired_electrons_tried_in_either_method": [1], "starts": {"HSE06": 1, "r²SCAN": 13}, "largest_force_ev_per_angstrom": 0.037, "relaxed_positions_of_atoms_that_moved_over_0.15_angstrom": {"O6": [11.35, -0.5, 6.49], "O24": [9.29, 11.1, 8.64], "O37": [-1.75, 2.09, 7.47], "Sr68": [2.52, 1.24, 9.32], "Sr77": [8.19, 3.96, 5.24], "Ti97": [11.04, 0.75, 7.7], "F105": [1.27, 1.78, 7.28]}}, {"charge": "−1", "unpaired_electrons": 2, "carriers": "some trapped elsewhere in the film", "lowest_of_the_charges_tried_at_fermi_levels": "above 4.23 eV", "formation_energy_in_hse06_ev": 4.53, "formation_energy_in_r2scan_ev": 4.04, "correction_included_in_hse06_ev": 0.09, "bonds_of_the_added_F": "Ti at 2.17, Sr at 2.46, Sr at 2.47, Sr at 2.52 Å", "atoms_with_most_spin": [{"atom": "Ti97", "spin": 0.85, "from_the_added_atom_angstrom": 2.2, "bonds": "O at 1.78, O at 1.91, O at 2.04, F at 2.17, O at 2.21 Å"}, {"atom": "Ti90", "spin": 0.82, "from_the_added_atom_angstrom": 7.4, "bonds": "O at 1.81, O at 2.05, O at 2.07, O at 2.08, O at 2.25, O at 2.26 Å"}], "other_minima": [{"uncorrected_energy_over_this_in_hse06_ev": 0.45, "unpaired_electrons": 2}, {"uncorrected_energy_over_this_in_hse06_ev": 0.93, "unpaired_electrons": 0, "carriers": "on or beside the defect"}], "unpaired_electrons_tried_in_either_method": [0, 2], "starts": {"HSE06": 4, "r²SCAN": 18}, "largest_force_ev_per_angstrom": 0.036, "relaxed_positions_of_atoms_that_moved_over_0.15_angstrom": {"O6": [11.38, -0.51, 6.5], "O8": [5.72, 4.74, 3.77], "O24": [9.3, 11.09, 8.64], "O37": [-1.72, 2.08, 7.49], "Sr67": [1.69, 6.71, 2.06], "Sr68": [2.55, 1.28, 9.36], "Ti97": [11.06, 0.75, 7.71]}}]}